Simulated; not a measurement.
{"formula": "CsAuCl4", "space_group": "C2/c", "property": "spin–orbit splittings at the band edges", "method": {"name": "r²SCAN with spin–orbit coupling", "program": "dft", "known_error": "In our tests on 11 semiconductors with no atom heavier than tellurium, r²SCAN's split-off energies were typically 5% under the measured ones (in Carrier and Wei, arXiv:cond-mat/0403409), while its gaps are usually too narrow, and its spin splittings have had only one test against measurement (Sakano et al., arXiv:1205.3005)."}, "notes": ["The bands, and so the gap, were made self-consistent with spin–orbit coupling, with no atom moved.", "The crystal has an inversion, which with time reversal keeps every level twofold, so no band's spins are split.", "Coordinates of k are in the reciprocal axes of the conventional cell.", "The remaining notes are on the crystal's structure and ground state.", "In our tests on compounds of Rh, Ir, Pd, Pt or Au with oxygen or a halogen, the gap in r²SCAN+rVV10 was typically 30 to 50% narrower than HSE06's, which may itself be too wide."], "caution": "The crystal's structure or ground state is in some doubt; see the notes after the results.", "values": {"r²SCAN_gap_without_the_coupling_eV": 2.01, "r²SCAN_gap_with_the_coupling_eV": 1.98, "valence_top_at": "zone-boundary point k = (1, 0, 0)", "conduction_bottom_at": "zone-boundary point k = (0.5, 0.5, 0)", "valence_spin_splitting_meV": 0, "valence_spin_splitting_coefficient_α_eV_Å": 0, "conduction_spin_splitting_meV": 0, "conduction_spin_splitting_coefficient_α_eV_Å": 0}, "structure": {"cell": {"a": 13.476, "b": 6.176, "c": 9.123, "beta": 107.97}, "sites": [["Cs", "4e", 0, 0.158, 0.25], ["Au", "4c", 0.25, 0.25, 0], ["Cl", "8f", 0.0782, 0.3471, 0.9414], ["Cl", "8f", 0.2172, 0.0507, 0.6283]], "relaxed_in": "r²SCAN+rVV10", "starting_structure": "a calculated one from the Materials Project"}, "ground_state": {"method": "r²SCAN+rVV10", "program": "dft", "energy_above_hull_meV_per_atom": 0, "magnetic_order": "none"}, "notes_on_the_results": {"notes": ["Without the coupling, the valence edge at the zone-boundary point k = (1, 0, 0) has three levels within 352 meV. With it, the second pair of levels there lies 288 meV lower than the first, and the third 462 meV lower. The closest fit to one threefold level has a split-off energy of 220 meV. That doesn't count as a value, since levels so far apart may be unrelated, and fit by chance.", "Without the coupling, the conduction edge isn't a threefold level that lies clear of the other bands, so it gets no split-off energy.", "The remaining notes are on the crystal's structure and ground state.", "Learned potentials relaxed some other structures of this formula and put them higher, and DFT didn't calculate them, so one may still be lower."]}, "run_times": {"this_property": ["r²SCAN single point, 2 runs (12 atoms): 9 s (30 k-points) and 18 s (120 k-points) on 4 vCPUs (AMD EPYC).", "r²SCAN single point with band energies (12 atoms, 30 k-points, bands at 74 k-points): 8 s on 16 vCPUs (AMD EPYC).", "r²SCAN single point with band energies (12 atoms, 30 k-points, bands at 34 k-points): 15 s on 4 vCPUs (AMD EPYC).", "r²SCAN+SOC single point with band energies (12 atoms, 30 k-points, with a search for the band edges over many further k-points): 23 s on 16 vCPUs (AMD EPYC).", "Together these used 11 vCPU-minutes."]}}